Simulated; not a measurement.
{"case": "Sn in place of Ge or Si at the interface of NiSi₀.₅Ge₀.₅(010) on Si₀.₅Ge₀.₅(001)", "method": "The results below are calculated by density functional theory, and not measured. Each follows the name of its functional. The learned potential PET-MAD relaxed 297 starting structures. From its lowest, r²SCAN in our DFT code (PAW, 500 eV, Gaussian smearing of 0.1 eV) relaxed 20 to 0.02 eV/Å on a shifted 3×3 k-mesh, and gave the listed sites' values on 5×5. The slab has a dipole correction. Its two ends are held, at the distance that PET-MAD's relaxation or else the clean cell gave, unless r²SCAN's stress across it was over 0.3 GPa and so reset that. HSE06, also in our DFT code, ran on the whole cell at r²SCAN's structures. Its value is its difference from r²SCAN on 3×3, added to r²SCAN's. Taking that on 2×2 instead moves the energies and shifts that are given by up to 0.02 eV. For 4 of HSE06's sites our DFT code warned that a state with a gap or unpaired electrons might lie lower, which wasn't pursued. Band edges are the bulk crystal's in the same functional, placed in the cell by the potential at its atoms. For the lower density, only each region's lowest site, and any undistorted rival of a distorted one, were relaxed again by r²SCAN in a wider cell, with spin where they had it and values on 3×3. The meshes leave a change of under about 0.03 eV between the densities unresolved. A site has spin only where a moment is given. Nothing has spin–orbit coupling.", "check_against_measurements": "This method failed its check against measurements: r²SCAN missed 14 segregation and partition energies at silicides and germanides by 0.46 eV (root mean square), against 0.28 eV for guessing zero, though nearly all of those rest on one study each and about half weren't at equilibrium. Its shifts at the lowest site missed 22 measured changes in the effective barrier, mostly at unknown densities of dopant, by 0.26 eV, against 0.29 eV for guessing no change, and had the right sign for only 11 of the 15 that were 0.1 eV or more. No measurement tested the segregation energy from the semiconductor's interior, which site is lowest, the barriers themselves, or any value in HSE06 or at the lower density.", "numerical_checks": "In 24 cases at contacts, r²SCAN single points in VASP came within 0.08 eV of our DFT code's for one segregation energy each and any shift, and a finer k-mesh moved those by up to 0.04 eV. A longer search found no lower site for that energy but for a form of Se in Si that only a dense sheet can take. A slab thinner by a fifth moved four dopants' energies at one contact by up to 0.07 eV from the semiconductor's interior and 0.13 eV from the metal's.", "limits": "This is one ordered interface at 0 K, with one dopant atom in each cell. It has no steps, dislocations, vacancies, clusters or second phases, which can dominate a real sample, and nothing tests whether so much of the dopant would dissolve.", "interface": "Calculated figures here are r²SCAN's, unless another method is named. NiSi₀.₅Ge₀.₅ (MnP type, with a = 5.21, b = 3.38 and c = 5.72 Å before straining) is laid with its (010) face on Si₀.₅Ge₀.₅(001), and its [1 0 0] direction along the semiconductor's [1 0 0]. The semiconductor has r²SCAN's own lattice, and the contact is strained to fit it, by +6.4% along that direction and −3.0% across it. This orientation was picked because it fits a small cell, and needn't be the one in which a real film grows. The SiGe is an ordered stand-in for the random alloy, in which every atom has two Si and two Ge neighbours. The contact's Si and Ge are ordered too. The Si₀.₅Ge₀.₅ ends in a plane of 2 Ge and 2 Si. The next plane has 2 Si, and the one over it 4 Ni, 2 Si and 2 Ge. At the interface, 2 Si lie off the contact's own sites, and are counted with it. The bonds from the semiconductor to the contact, up to 1.2 times the sum of the covalent radii, are 4 Si–Ni of 2.39 to 2.43 Å, 2 Ge–Si of 2.46 Å, 2 Ge–Ni of 2.46 Å and 2 Si–Si of 2.36 to 2.37 Å. The slab has 29 Å of the semiconductor under 16 Å of the contact. The contact's far face is held on the strained crystal's sites, and is bare. Hydrogen closes every bond of the semiconductor's far face. The learned potential PET-MAD searched over where each crystal ends and how the two lie, with single atoms of Ni and Si added or removed, and r²SCAN relaxed 10 of its lowest structures. The lowest of those was taken. Short anneals with that potential then found no lower arrangement of the same atoms. The search may have missed a lower structure, and kept only abrupt ones, so any mixing or further reaction of the two crystals is left out. The structure wasn't compared with a measured one.", "definitions": "The segregation energy is that of the cell with Sn on the lowest site found at the interface, less that with it on the lowest found in one side's interior, both in place of Ge or Si. It is negative where the dopant prefers the interface, which reaches from about 3.8 Å under the boundary to 4.1 Å over it. The boundary is the height at which Si₀.₅Ge₀.₅, below, meets NiSi₀.₅Ge₀.₅. The energies in sites count from that lowest site at the interface. Every cell is neutral and has one dopant, so in an interior too the dopants form a sheet. Its carriers can pass to the other side, 1 to 2 nm away, so that reference isn't a bulk crystal's at a set Fermi level. The shift is the doped cell's barrier for electrons less the clean cell's, from the electrostatic potential at the deep atoms of each side, so that it includes any band bending in the first 1 to 2 nm. The barrier for holes changes by as much the other way. A barrier lies between the Fermi level and a band edge of bulk Si₀.₅Ge₀.₅, and is negative where the Fermi level is in that band. Sn was also tried in place of Ni or as an interstitial, with DFT only where the potential put that near the lowest. Sites that replace different atoms are compared at the chemical potentials that the crystals Si, Ge and Ni₂SiGe set.", "warnings": ["Some of these results are doubtful; see the notes after them."], "dopant_density_in_1e14_per_cm2": 1.62, "segregation_energy_eV": {"from the interior of Si₀.₅Ge₀.₅": {"r2SCAN": -0.37, "HSE06": -0.37}, "from the interior of NiSi₀.₅Ge₀.₅": {"r2SCAN": -0.35, "HSE06": -0.33}}, "electron_barrier_shift_eV": {"r2SCAN": -0.03, "HSE06": -0.04}, "lowest_site_at_the_interface": {"relaxed_in": "r2SCAN", "place": "the first atomic layer of Si₀.₅Ge₀.₅", "sort": "in place of Ge", "height_over_the_boundary_A": -0.4, "neighbours": "1 Ni at 2.56 Å, 2 Si at 2.59 to 2.63 Å and 1 Ge at 2.61 Å", "replaces_atom": 83}, "partition_energy_eV": {"inside NiSi₀.₅Ge₀.₅ less inside Si₀.₅Ge₀.₅": {"r2SCAN": -0.01, "HSE06": -0.04}}, "barriers_eV": {"r2SCAN": {"clean": {"for electrons": 0.54, "for holes": 0.06}, "doped": {"for electrons": 0.51, "for holes": 0.09}}, "HSE06": {"clean": {"for electrons": 0.73, "for holes": 0.19}, "doped": {"for electrons": 0.69, "for holes": 0.23}}}, "at_a_lower_density_in_r2SCAN": {"dopant_density_in_1e14_per_cm2": 0.81, "segregation_energy_eV": {"from the interior of Si₀.₅Ge₀.₅": -0.33, "from the interior of NiSi₀.₅Ge₀.₅": -0.38}, "electron_barrier_shift_eV": -0.02, "neighbours_at_the_interface": "1 Ni at 2.56 Å, 2 Si at 2.60 to 2.64 Å and 1 Ge at 2.62 Å"}, "sites": [{"relaxed_in": "r2SCAN", "place": "the interior of Si₀.₅Ge₀.₅", "sort": "in place of Si", "height_over_the_boundary_A": -15.7, "neighbours": "2 Si at 2.54 Å and 2 Ge at 2.57 Å", "replaces_atom": 44, "counts_as_the_interface": false, "energy_eV": {"r2SCAN": 0.37, "HSE06": 0.37}}, {"relaxed_in": "r2SCAN", "place": "the interior of Si₀.₅Ge₀.₅", "sort": "in place of Ge", "height_over_the_boundary_A": -15.7, "neighbours": "2 Si at 2.53 Å and 2 Ge at 2.56 Å", "replaces_atom": 46, "counts_as_the_interface": false, "energy_eV": {"r2SCAN": 0.38}}, {"relaxed_in": "r2SCAN", "place": "the seventh atomic layer of Si₀.₅Ge₀.₅", "sort": "in place of Si", "height_over_the_boundary_A": -8.7, "neighbours": "2 Si at 2.53 to 2.54 Å and 2 Ge at 2.57 Å", "replaces_atom": 55, "counts_as_the_interface": false, "energy_eV": {"r2SCAN": 0.37}}, {"relaxed_in": "r2SCAN", "place": "the third atomic layer of Si₀.₅Ge₀.₅", "sort": "in place of Ge", "height_over_the_boundary_A": -3.1, "neighbours": "2 Si at 2.53 to 2.55 Å and 2 Ge at 2.59 to 2.60 Å", "replaces_atom": 81, "counts_as_the_interface": true, "energy_eV": {"r2SCAN": 0.3, "HSE06": 0.31}, "electron_barrier_shift_eV": {"r2SCAN": -0.02, "HSE06": -0.02}}, {"relaxed_in": "r2SCAN", "place": "the second atomic layer of Si₀.₅Ge₀.₅", "sort": "in place of Ge", "height_over_the_boundary_A": -1.8, "neighbours": "2 Si at 2.54 to 2.60 Å and 2 Ge at 2.59 to 2.61 Å", "replaces_atom": 82, "counts_as_the_interface": true, "energy_eV": {"r2SCAN": 0.22}, "electron_barrier_shift_eV": {"r2SCAN": -0.02}}, {"relaxed_in": "r2SCAN", "place": "the first atomic layer of Si₀.₅Ge₀.₅", "sort": "in place of Si", "height_over_the_boundary_A": -0.5, "neighbours": "2 Si at 2.57 to 2.60 Å, 2 Ni at 2.60 to 2.69 Å and 1 Ge at 2.62 Å", "replaces_atom": 94, "counts_as_the_interface": true, "energy_eV": {"r2SCAN": 0.17}, "electron_barrier_shift_eV": {"r2SCAN": -0.03}}, {"relaxed_in": "r2SCAN", "place": "the first atomic layer of Si₀.₅Ge₀.₅", "sort": "in place of Ge", "height_over_the_boundary_A": -0.4, "neighbours": "1 Ni at 2.56 Å, 2 Si at 2.59 to 2.63 Å and 1 Ge at 2.61 Å", "replaces_atom": 83, "counts_as_the_interface": true, "energy_eV": {"r2SCAN": 0.0, "HSE06": 0.0}, "electron_barrier_shift_eV": {"r2SCAN": -0.03, "HSE06": -0.04}}, {"relaxed_in": "r2SCAN", "place": "the third atomic layer of NiSi₀.₅Ge₀.₅", "sort": "in place of Ge", "height_over_the_boundary_A": 3.1, "neighbours": "6 Ni at 2.48 to 2.67 Å and 1 Ge at 2.91 Å", "replaces_atom": 101, "counts_as_the_interface": true, "energy_eV": {"r2SCAN": 0.19}, "electron_barrier_shift_eV": {"r2SCAN": 0.02}}, {"relaxed_in": "r2SCAN", "place": "the interior of NiSi₀.₅Ge₀.₅", "sort": "in place of Ge", "height_over_the_boundary_A": 8.2, "neighbours": "6 Ni at 2.48 to 2.60 Å and 2 Ge at 2.91 Å", "replaces_atom": 138, "counts_as_the_interface": false, "energy_eV": {"r2SCAN": 0.35, "HSE06": 0.33}}, {"relaxed_in": "r2SCAN", "place": "the interior of NiSi₀.₅Ge₀.₅", "sort": "in place of Ge", "height_over_the_boundary_A": 9.9, "neighbours": "6 Ni at 2.47 to 2.59 Å and 2 Ge at 2.91 to 2.92 Å", "replaces_atom": 136, "counts_as_the_interface": false, "energy_eV": {"r2SCAN": 0.39}}], "change_in_an_electrons_potential_energy": {"about": "In r²SCAN, with the dopant on that lowest site: the median over the other atoms in slices of 4 Å, against the deep atoms of Si₀.₅Ge₀.₅.", "height_over_the_boundary_A": [-29, -25, -22, -19, -14, -10, -6, -2, 2, 6, 10, 14, 16], "eV": [0.0, 0.0, 0.0, 0.0, 0.0, 0.0, -0.01, -0.01, 0.03, 0.03, 0.03, 0.03, 0.03]}, "structures": {"about": "Cartesian positions in Å, both relaxed in r²SCAN. The doped one has the lowest site at the interface, and began from PET-MAD's relaxed structure. Atoms count from 1.", "cell": [[5.5488, 5.5488, 0.0], [-5.5488, 5.5488, 0.0], [0.0, 0.0, 60.2938]], "boundary_z": 37.36, "held_atoms": [1, 2, 3, 5, 17, 18, 19, 21, 33, 34, 35, 36, 37, 38, 39, 40, 147, 148, 149, 150, 151, 152, 153, 154, 171, 172, 173, 174, 175, 176, 177, 178], "clean": ["Si -1.590 3.885 7.855", "Ge 1.138 6.714 7.809", "Si -0.009 8.303 9.163", "Si -1.347 6.919 10.535", "Ge -2.717 5.565 9.111", "Ge -4.166 4.169 10.511", "Si -0.037 11.057 11.913", "Si -1.368 9.674 13.301", "Ge -2.756 8.297 11.906", "Ge 1.344 1.359 13.294", "Si -0.036 2.744 14.689", "Si 4.181 6.907 16.076", "Ge 2.797 5.523 14.682", "Ge 1.349 4.136 16.073", "Si -0.036 5.521 17.464", "Ge -2.752 2.748 17.463", "Si -1.590 9.435 7.854", "Ge 1.139 1.164 7.810", "Si -0.009 2.753 9.164", "Si -1.348 1.370 10.536", "Ge 2.831 5.565 9.110", "Ge 1.383 4.169 10.510", "Si -0.037 5.508 11.912", "Si -1.368 4.126 13.301", "Ge 2.793 8.297 11.907", "Ge 1.344 6.908 13.294", "Si -0.036 8.292 14.689", "Si -1.368 6.907 16.076", "Ge -2.752 5.523 14.682", "Ge 1.349 9.684 16.073", "Si 5.512 5.521 17.464", "Ge -2.752 8.297 17.463", "H -2.657 2.882 7.624", "H -1.137 4.275 6.495", "H 0.102 5.608 7.579", "H 1.543 7.179 6.412", "H -2.655 8.431 7.624", "H -1.137 9.824 6.493", "H -5.445 5.607 7.578", "H 1.546 1.631 6.413", "Si -1.367 4.136 18.853", "Ge 1.347 6.911 18.852", "Si -0.037 8.299 20.242", "Si -1.368 6.912 21.629", "Ge -2.753 5.524 20.241", "Ge 1.348 9.687 21.631", "Si 5.511 5.527 23.019", "Si -1.368 9.689 24.408", "Ge -2.752 8.299 23.020", "Ge 1.347 1.365 24.409", "Si -0.036 2.755 25.797", "Si -1.370 1.367 27.179", "Ge 2.793 5.524 25.797", "Ge 1.348 4.139 27.194", "Si -0.043 5.535 28.571", "Ge -2.749 2.747 28.579", "Si -1.367 9.684 18.853", "Ge 1.347 1.362 18.852", "Si -0.037 2.750 20.242", "Si -1.368 1.363 21.629", "Ge 2.796 5.524 20.241", "Ge 1.348 4.138 21.631", "Si -0.038 5.527 23.019", "Si -1.368 4.140 24.408", "Ge -2.752 2.750 23.020", "Ge 1.347 6.914 24.409", "Si -0.036 8.304 25.797", "Si -1.370 6.916 27.179", "Ge -2.756 5.525 25.797", "Ge 1.348 9.688 27.194", "Si 5.505 5.535 28.571", "Ge -2.749 8.296 28.579", "Si -1.367 4.146 29.961", "Ge 1.342 6.914 29.967", "Si -0.027 8.324 31.353", "Si -1.376 6.922 32.689", "Ge -2.772 5.510 31.353", "Ge 1.355 9.680 32.797", "Si 5.473 5.579 34.106", "Si -1.346 9.719 35.506", "Ge -2.712 8.254 34.162", "Ge 1.330 1.344 35.553", "Ge 2.514 5.207 36.939", "Si -1.367 9.695 29.961", "Ge 1.342 1.365 29.967", "Si -0.027 2.775 31.354", "Si -1.376 1.373 32.690", "Ge 2.777 5.510 31.353", "Ge 1.355 4.131 32.797", "Si -0.076 5.579 34.106", "Si -1.345 4.170 35.506", "Ge -2.712 2.705 34.162", "Ge 1.329 6.893 35.553", "Si 0.126 8.510 36.950", "Ge -3.035 5.207 36.939", "Ni 1.538 3.788 38.689", "Ni -1.284 6.700 40.695", "Ni 1.530 6.017 40.665", "Ni -1.062 8.659 39.070", "Si -2.990 7.413 39.230", "Ge 3.211 4.427 40.534", "Si 0.555 8.156 40.624", "Ge -0.123 5.308 39.091", "Ni 1.555 3.832 42.319", "Ni -1.299 6.717 43.904", "Ni 1.560 6.010 43.958", "Ni -1.167 8.699 42.245", "Si -2.988 7.287 42.316", "Ge 3.292 4.428 43.939", "Si 0.515 8.112 43.940", "Ge -0.180 5.383 42.304", "Ni 1.538 9.337 38.689", "Ni 4.265 6.700 40.695", "Ni -4.019 6.016 40.665", "Ni -1.062 3.110 39.070", "Si 2.559 7.413 39.230", "Ge -2.337 4.427 40.534", "Si 0.555 2.607 40.624", "Ge -0.123 10.857 39.092", "Ni 1.555 9.380 42.319", "Ni 4.250 6.717 43.904", "Ni -3.989 6.010 43.958", "Ni -1.167 3.150 42.245", "Si 2.561 7.287 42.317", "Ge -2.257 4.428 43.939", "Si 0.515 2.564 43.940", "Ge 5.369 5.383 42.304", "Si 0.126 2.961 36.950", "Si -1.284 6.764 37.699", "Si 4.265 6.764 37.699", "Ni 1.523 3.834 45.580", "Ni -1.302 6.710 47.252", "Ni 1.559 6.010 47.202", "Ni -1.153 8.676 45.592", "Si -2.967 7.288 45.583", "Ge 3.282 4.439 47.228", "Si 0.526 8.109 47.226", "Ge -0.205 5.415 45.582", "Ni 1.542 3.829 48.861", "Ni -1.299 6.710 50.478", "Ni 1.558 6.006 50.496", "Ni -1.157 8.685 48.873", "Si -2.993 7.278 48.860", "Ge 3.280 4.440 50.534", "Si 0.532 8.105 50.523", "Ge -0.179 5.393 48.862", "Ni 1.543 3.827 52.151", "Ni -1.289 6.707 53.794", "Ni 1.575 6.005 53.794", "Ni -1.142 8.674 52.151", "Si -2.969 7.275 52.151", "Ge 3.293 4.431 53.794", "Si 0.537 8.106 53.794", "Ge -0.176 5.402 52.151", "Ni 1.523 9.382 45.580", "Ni 4.247 6.710 47.252", "Ni -3.990 6.010 47.202", "Ni -1.153 3.127 45.592", "Si 2.582 7.288 45.583", "Ge -2.267 4.439 47.228", "Si 0.526 2.560 47.226", "Ge 5.344 5.415 45.582", "Ni 1.542 9.377 48.861", "Ni 4.250 6.710 50.478", "Ni -3.991 6.006 50.496", "Ni -1.157 3.136 48.873", "Si 2.555 7.278 48.860", "Ge -2.269 4.440 50.534", "Si 0.532 2.556 50.523", "Ge 5.370 5.393 48.862", "Ni 1.543 9.376 52.151", "Ni 4.260 6.707 53.794", "Ni -3.974 6.005 53.794", "Ni -1.142 3.126 52.151", "Si 2.580 7.275 52.151", "Ge -2.255 4.431 53.794", "Si 0.537 2.557 53.794", "Ge 5.373 5.402 52.151"], "doped": ["Si -1.590 3.885 7.771", "Ge 1.138 6.714 7.725", "Si -0.009 8.303 9.079", "Si -1.346 6.919 10.451", "Ge -2.717 5.565 9.027", "Ge -4.166 4.169 10.426", "Si -0.036 11.057 11.828", "Si -1.366 9.674 13.216", "Ge -2.755 8.297 11.822", "Ge 1.346 1.359 13.209", "Si -0.034 2.744 14.605", "Si 4.183 6.907 15.991", "Ge 2.800 5.523 14.598", "Ge 1.352 4.136 15.988", "Si -0.033 5.522 17.379", "Ge -2.749 2.749 17.379", "Si -1.590 9.435 7.769", "Ge 1.139 1.164 7.726", "Si -0.009 2.753 9.079", "Si -1.347 1.369 10.451", "Ge 2.831 5.565 9.026", "Ge 1.383 4.169 10.426", "Si -0.036 5.509 11.828", "Si -1.366 4.126 13.216", "Ge 2.794 8.297 11.822", "Ge 1.346 6.908 13.209", "Si -0.034 8.293 14.605", "Si -1.366 6.908 15.992", "Ge -2.749 5.523 14.598", "Ge 1.352 9.685 15.989", "Si 5.516 5.522 17.379", "Ge -2.749 8.299 17.379", "H -2.657 2.882 7.540", "H -1.137 4.275 6.411", "H 0.102 5.608 7.495", "H 1.543 7.179 6.328", "H -2.655 8.431 7.539", "H -1.137 9.824 6.409", "H -5.445 5.607 7.494", "H 1.546 1.631 6.329", "Si -1.363 4.136 18.768", "Ge 1.352 6.912 18.768", "Si -0.032 8.300 20.158", "Si -1.364 6.913 21.544", "Ge -2.748 5.526 20.155", "Ge 1.354 9.689 21.546", "Si 5.518 5.529 22.935", "Si -1.360 9.690 24.323", "Ge -2.746 8.300 22.936", "Ge 1.354 1.367 24.326", "Si -0.028 2.759 25.714", "Si -1.365 1.367 27.090", "Ge 2.800 5.527 25.706", "Ge 1.359 4.145 27.107", "Si -0.029 5.539 28.488", "Ge -2.738 2.745 28.494", "Si -1.364 9.686 18.769", "Ge 1.351 1.363 18.767", "Si -0.032 2.751 20.158", "Si -1.363 1.365 21.546", "Ge 2.801 5.526 20.157", "Ge 1.353 4.139 21.548", "Si -0.033 5.529 22.935", "Si -1.362 4.143 24.326", "Ge -2.746 2.754 22.936", "Ge 1.352 6.917 24.323", "Si -0.028 8.307 25.716", "Si -1.361 6.920 27.100", "Ge -2.748 5.528 25.717", "Ge 1.356 9.690 27.114", "Si 5.509 5.540 28.487", "Ge -2.739 8.305 28.497", "Si -1.351 4.142 29.870", "Ge 1.354 6.918 29.890", "Si -0.014 8.329 31.277", "Si -1.381 6.909 32.581", "Ge -2.765 5.512 31.235", "Ge 1.383 9.699 32.702", "Si 5.511 5.591 34.028", "Si -1.261 9.662 35.384", "Ge -2.695 8.234 34.075", "Ge 1.343 1.355 35.506", "Sn 2.450 5.157 36.882", "Si -1.357 9.700 29.885", "Ge 1.343 1.377 29.876", "Si -0.015 2.781 31.281", "Si -1.363 1.378 32.623", "Ge 2.789 5.516 31.283", "Ge 1.368 4.139 32.731", "Si -0.092 5.588 34.020", "Si -1.337 4.183 35.461", "Ge -2.694 2.732 34.084", "Ge 1.268 6.977 35.427", "Si 0.133 8.518 36.920", "Ge -3.028 5.213 36.900", "Ni 1.469 3.722 38.761", "Ni -1.277 6.707 40.692", "Ni 1.532 6.016 40.656", "Ni -1.061 8.659 39.049", "Si -2.985 7.389 39.234", "Ge 3.206 4.413 40.527", "Si 0.559 8.160 40.610", "Ge -0.137 5.318 39.086", "Ni 1.554 3.827 42.326", "Ni -1.299 6.712 43.902", "Ni 1.558 6.006 43.955", "Ni -1.169 8.698 42.244", "Si -2.987 7.283 42.318", "Ge 3.291 4.425 43.940", "Si 0.513 8.110 43.938", "Ge -0.180 5.379 42.300", "Ni 1.550 9.335 38.651", "Ni 4.254 6.694 40.671", "Ni -4.015 6.001 40.678", "Ni -1.075 3.128 39.072", "Si 2.555 7.405 39.194", "Ge -2.339 4.422 40.545", "Si 0.542 2.587 40.643", "Ge -0.110 10.845 39.094", "Ni 1.549 9.375 42.313", "Ni 4.247 6.713 43.909", "Ni -3.991 6.005 43.954", "Ni -1.169 3.140 42.245", "Si 2.560 7.282 42.312", "Ge -2.261 4.421 43.936", "Si 0.511 2.559 43.942", "Ge 5.360 5.381 42.300", "Si 0.141 2.979 36.922", "Si -1.283 6.770 37.672", "Si 4.320 6.801 37.727", "Ni 1.522 3.830 45.579", "Ni -1.302 6.707 47.251", "Ni 1.557 6.007 47.202", "Ni -1.156 8.672 45.591", "Si -2.969 7.281 45.581", "Ge 3.280 4.436 47.227", "Si 0.525 8.107 47.226", "Ge -0.207 5.411 45.580", "Ni 1.541 3.827 48.860", "Ni -1.299 6.709 50.479", "Ni 1.559 6.005 50.497", "Ni -1.158 8.683 48.872", "Si -2.993 7.276 48.860", "Ge 3.280 4.438 50.534", "Si 0.531 8.104 50.524", "Ge -0.180 5.393 48.863", "Ni 1.543 3.827 52.151", "Ni -1.289 6.707 53.794", "Ni 1.575 6.005 53.794", "Ni -1.142 8.674 52.151", "Si -2.969 7.275 52.151", "Ge 3.293 4.431 53.794", "Si 0.537 8.106 53.794", "Ge -0.176 5.402 52.151", "Ni 1.522 9.379 45.580", "Ni 4.246 6.708 47.252", "Ni -3.991 6.008 47.205", "Ni -1.155 3.125 45.594", "Si 2.579 7.284 45.583", "Ge -2.269 4.437 47.228", "Si 0.525 2.558 47.226", "Ge 5.343 5.411 45.583", "Ni 1.541 9.375 48.862", "Ni 4.250 6.709 50.478", "Ni -3.991 6.005 50.496", "Ni -1.158 3.135 48.873", "Si 2.555 7.276 48.860", "Ge -2.269 4.439 50.533", "Si 0.532 2.556 50.523", "Ge 5.369 5.392 48.862", "Ni 1.543 9.376 52.151", "Ni 4.260 6.707 53.794", "Ni -3.974 6.005 53.794", "Ni -1.142 3.126 52.151", "Si 2.580 7.275 52.151", "Ge -2.255 4.431 53.794", "Si 0.537 2.557 53.794", "Ge 5.373 5.402 52.151"]}, "notes_on_the_results": {"warnings": ["On some of the other sites r²SCAN's Fermi level reaches a band edge, which limits their shifts."]}, "run_times": ["r²SCAN relaxation in our DFT code, 22 runs (178 atoms): 418 to 638 s each on 16 vCPUs (AMD EPYC).", "search of the dopant's sites with the learned potential PET-MAD (178 atoms): 1,172 s on 16 vCPUs (AMD EPYC).", "r²SCAN single point in our DFT code, 24 runs (2 to 178 atoms): 5 to 866 s each on 16 vCPUs (AMD EPYC, Intel Xeon).", "r²SCAN single point in our DFT code, 8 runs (178 to 356 atoms): 285 to 752 s each on 32 vCPUs (AMD EPYC).", "HSE06 single point in our DFT code, 5 runs (178 atoms): 393 to 748 s each on 60 vCPUs (AMD EPYC, Intel Xeon).", "HSE06 single point in our DFT code, 2 runs (2 atoms): 6 to 7 s each on 16 vCPUs (AMD EPYC).", "HSE06 single point in our DFT code, 5 runs (178 atoms): 232 to 304 s each on 32 vCPUs (AMD EPYC).", "r²SCAN relaxation in our DFT code, 7 runs (356 atoms): 300 to 786 s each on 32 vCPUs (AMD EPYC).", "r²SCAN band edges of a bulk crystal in our DFT code, 2 runs (4 atoms): 8 to 9 s each on 16 vCPUs (AMD EPYC).", "HSE06 band edges of a bulk crystal in our DFT code (4 atoms): 20 s on 16 vCPUs (AMD EPYC)."]}